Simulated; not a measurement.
{"formula": "RbCoC4O4", "space_group": "C2/c", "property": "band gap under pressure", "method": {"name": "r²SCAN, from cells of slightly less and more volume with the shape and atoms relaxed, at 0 K", "program": "dft", "known_error": "In our tests of r²SCAN on nine mostly stiff crystals without moments, the gap's dE/d ln V was on average 1.0 eV from the measured one and its dE/dP 7 meV per GPa, though a soft crystal's error per GPa can be many times that."}, "notes": ["The remaining notes are on the crystal's structure and ground state.", "The gap in r²SCAN is typically 20 to 30% too narrow, by our tests."], "caution": "Some of these results are doubtful; see the notes after them.", "values": {"gap_slope_with_pressure_meV_per_GPa": -29.0, "gap_slope_with_log_volume_eV": 0.3, "least_direct_gap_slope_with_log_volume_eV": 0.31, "hydrostatic_bulk_modulus_GPa": 10.2}, "structure": {"cell": {"a": 22.287, "b": 5.852, "c": 14.389, "beta": 125.71}, "sites": [["Rb", "8f", 0.1721, 0.045, 0.0607], ["Co", "8f", 0.1243, 0.2909, 0.2626], ["C", "8f", 0.0393, 0.1674, 0.1566], ["C", "8f", 0.1081, 0.4573, 0.3465], ["C", "8f", 0.1518, 0.4851, 0.2033], ["C", "8f", 0.1863, 0.0722, 0.3421], ["O", "8f", 0.0176, 0.0887, 0.4122], ["O", "8f", 0.0969, 0.4276, 0.9001], ["O", "8f", 0.1711, 0.3782, 0.6672], ["O", "8f", 0.2261, 0.077, 0.8976]], "relaxed_in": "r²SCAN", "starting_structure": "a measured one from the Crystallography Open Database"}, "ground_state": {"method": "r²SCAN", "program": "dft", "energy_above_hull_meV_per_atom": 257, "band_gap_eV": 4.2, "magnetic_order": "none"}, "notes_on_the_results": {"notes": ["With 2% less and more volume (steps of 0.02 in ln V), and the shape and atoms relaxed, the pressure changes by +0.22 and −0.19 GPa, which is a bulk modulus of 10.2 GPa. Each 1% of volume changes a by 0.45%, b by 0.14% and c by 0.51%, and the angles too.", "The r²SCAN gap changes by −6 meV when squeezed and by +5 meV when stretched, so dE/d ln V is 0.30 eV and dE/dP is −29.0 meV per GPa.", "The gap stays direct, so the least direct gap has nearly the same slope.", "A slope of under 1 eV in the volume is within the method's error, so even its sign is unsure."]}, "run_times": {"this_property": ["r²SCAN relaxation in a fixed cell, 9 runs (40 atoms, 60 k-points): from 38 s (2 steps) to 4.0 min (6 steps) on 16 vCPUs (Intel Xeon), summing to 13 min.", "r²SCAN single point with band energies, 3 runs (40 atoms, 12 k-points, bands at 16 k-points): 9 to 19 s each on 16 vCPUs, summing to 46 s.", "Together these used 3.5 vCPU-hours."]}}